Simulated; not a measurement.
{"step": "iPr-amd* + HI* → HiPr-amd* + I*", "abbreviations": {"HiPr-amd": "N,N'-diisopropylacetamidine, C8H18N2", "iPr-amd": "N,N'-diisopropylacetamidinate, C8H17N2"}, "face": "Cu(111)", "about": "Part of a network of reactions for the thermal atomic layer deposition of Cu on itself. The slab was cut from the crystal at rev-vdW-DF2's lattice (a = 3.608 Å), and is 6.2 Å thick, with its lowest 50% of atoms held. In rev-vdW-DF2's tests of this slab with Cl, CO and an adatom, a finer k-mesh than the energies' moved an energy of adsorption by up to 0.02 eV (1.4%), a wider cell (where the site was the same) by 0.03 eV (2.2%), and more held layers by 0.04 eV (3.0%), where the percentages are of those energies' mean size.", "method": "Plane-wave PAW DFT in our DFT code. rev-vdW-DF2 made the structures and vibrations, from starts that learned potentials proposed, and r²SCAN+rVV10, optB88-vdW and RPBE are single points on those structures. optB88-vdW is close kin to rev-vdW-DF2, so their agreement shows little, and RPBE has no dispersion, so it binds large fragments too weakly. A star marks what is adsorbed. Each fragment is alone in its cell on a clean face, where a film that grows is crowded and rough. Energies are electronic, with no zero-point energy unless they say so. The slab is Cu100, with its lowest 50 atoms held, in a cell of 1.41 nm² by 25 Å, with a dipole correction. Its k-mesh is 2×2 shifted for structures and 3×3 shifted for energies, which are extrapolated from a Gaussian smearing of 0.2 eV. Each energy had a search for lower electronic states. rev-vdW-DF2's also tested for a magnet, and the other methods have spin only where it found one. Wavenumbers are with the slab held still, so by the reduced mass the stretch of a bond to one of its atoms is too low, by up to about half where that atom is much the lighter. Reactants and products are each at their lowest found, and apart, from runs that aren't among those timed here. Atoms count as bonded within 1.22 times the sum of their covalent radii plus 0.1 Å, and hollows of different stacking aren't told apart.", "search": "The learned potential PET-MAD began 36 scans and 80 guesses with the bonds half made, and refined the lowest. DFT tried 1 of the lowest paths, and a lower one may exist. Moves between sites and conformers are taken to be faster than the step. One calculator jumped between all these structures, which is the likely cause of any warning on its trajectory's energy.", "known_errors": ["Against 15 barriers of small molecules on Ru, Rh, Ir and NiAl, derived from measurements (three are those of functionals that match molecular beams, one of them RPBE), the mean absolute error was 0.41 eV (46% of the mean size) in rev-vdW-DF2, 0.50 (55%) in r²SCAN+rVV10, 0.35 (39%) in optB88-vdW and 0.16 (18%) in RPBE. On average rev-vdW-DF2 put the 7 from the gas 0.56 eV (77%) too low, the 5 splittings on the surface 0.29 eV (31%) too low and the 3 recombinations 0.28 eV (22%) too high. In rev-vdW-DF2, 29 differences between them of over 0.2 eV (0.87 on average) were 58% off, and 86% had the right sign. So rev-vdW-DF2 missed our pass mark (0.2 eV and 25%, with differences under 50% off and 85% right in sign). RPBE met it. Trends between faces are barely tested. No measured case had a halogen, a precursor or a large ligand, or was on Mo or a silicide.", "A random 162 steps were searched again on PET-MAD alone, about three times as hard and from another seed. In rev-vdW-DF2 its top was over 0.1 eV lower (about 14% of a typical barrier) in 24, and that much higher in 11. Only 10 of the lower ones were converged saddles that lead to the products, and those were at most 0.5 eV lower.", "As a test of the program alone, VASP made r²SCAN+rVV10 single points on the same structures for 1099 steps of smaller fragments without spin. Its barriers differed from our DFT code's by a mean 0.004 eV (0.6% of their mean size), and by at most 0.03."], "outcome": "On the lowest proposed path DFT found no saddle, and its start relaxed straight to the products. The top is no stationary point: DFT relaxed it with its reacting coordinates held where PET-MAD's path was highest, and with springs on any other bond within the adsorbate that was about to part.", "reaction_energy_eV": {"rev-vdW-DF2": -1.78, "r²SCAN+rVV10": -1.89, "optB88-vdW": -1.77, "RPBE": -1.98, "range": "0.21 eV, 11% of their mean size (0.12 eV without RPBE)", "signs": "agree"}, "in_rev-vdW-DF2": {"apart": {"iPr-amd*": "N to 1 Cu (×2)", "HI*": "I to 1 Cu", "HiPr-amd*": "N to 1 Cu", "I*": "I to 3 Cu"}, "along_the_path": {"top": {"eV_against_the_top_on_the_structures_mesh": 0.0, "parting_I28–H29_Å": 1.61, "forming_N6–H29_Å": 2.78, "bonded": "N to 1 Cu (×2)"}, "after": {"eV_against_the_top_on_the_structures_mesh": -1.72, "parting_I28–H29_Å": 3.29, "forming_N6–H29_Å": 1.03, "bonded": "N to 1 Cu; I to 3 Cu"}}, "at_the_top": {"bonds_to_the_slab_Å": {"N6–Cu(s)": [1.98], "N17–Cu(s)": [1.98]}, "own_bonds_Å": {"C1–C5": 1.52, "C5–N6": 1.34, "N6–C7": 1.48, "C7–C9": 1.53, "C7–C13": 1.53, "C5–N17": 1.34, "N17–C18": 1.48, "C18–C20": 1.53, "C18–C24": 1.53, "I28–H29": 1.61}, "bader_charge_e": -0.41, "bader_charges_e": {"C1": 0.02, "C5": 1.0, "N6": -1.1, "C7": 0.34, "C9": 0.02, "C13": 0.02, "N17": -1.1, "C18": 0.34, "C20": 0.02, "C24": 0.02, "I28": 0.11}, "work_function_eV": {"clean": 5.04, "with_it": 4.03}, "d_band_centre_of_the_bonded_atoms_when_clean_eV": -2.45, "largest_move_of_a_slab_atom_Å": 0.15, "wavenumbers_cm-1": "290i 242i 12 20 34 44 49 68 74 86 95 137 143 153 168 191 201 229 235 264 265 312 318 381 406 411 432 444 567 571 696 760 787 855 888 889 908 924 924 989 1004 1027 1109 1110 1116 1117 1144 1169 1265 1269 1294 1311 1338 1343 1352 1362 1365 1402 1408 1422 1424 1431 1432 1438 1440 1442 1450 1464 1470 2297 2697 2699 2929 2931 2935 2938 2976 2993 2993 2996 2997 3009 3010 3028 3030 3071 3107", "structure_Å": "C1 0.00 0.00 4.29; H2 -0.90 0.59 4.51; H3 -0.12 -0.98 4.76; H4 0.85 0.50 4.77; C5 0.18 -0.11 2.79; N6 -0.37 -1.14 2.12; C7 -1.18 -2.19 2.77; H8 -1.59 -2.76 1.90; C9 -0.37 -3.25 3.53; H10 0.11 -2.87 4.45; H11 -1.03 -4.08 3.82; H12 0.42 -3.66 2.88; C13 -2.44 -1.72 3.51; H14 -2.24 -1.33 4.52; H15 -2.95 -0.94 2.92; H16 -3.13 -2.57 3.61; N17 0.84 0.84 2.13; C18 1.51 1.99 2.78; H19 1.85 2.61 1.92; C20 0.59 2.94 3.56; H21 -0.34 3.11 3.01; H22 1.10 3.91 3.67; H23 0.34 2.58 4.57; C24 2.81 1.63 3.50; H25 3.34 2.55 3.78; H26 2.67 1.03 4.41; H27 3.47 1.06 2.82; I28 3.61 -2.52 3.10; H29 2.24 -1.71 2.89; Cu(s) -0.32 -1.29 0.15; Cu(s) 0.96 0.92 0.15"}}, "notes": ["Whatever has over nine atoms other than H is in a wider cell than the rest. Each energy is taken against its own cell's clean slab.", "In optB88-vdW the top lies below the reactants or the products, so the barrier is only the rise to the higher of those."], "run_times": ["a search for a fragment's poses with the learned potential PET-MAD (127 atoms): 1,920 s on 16 vCPUs (Intel Xeon).", "a search for a step's saddles with the learned potential PET-MAD (129 atoms): 3,017 s on 16 vCPUs (AMD EPYC).", "rev-vdW-DF2 search for a saddle and its ends in our DFT code, with the learned potential PET-MAD choosing the steps (129 atoms): 1,382 s on 16 vCPUs (Intel Xeon).", "rev-vdW-DF2 relaxation of a slab in our DFT code (100 atoms): 52 s on 16 vCPUs (AMD EPYC).", "rev-vdW-DF2 single point on a slab in our DFT code, with a search for lower electronic states, 3 runs (100 to 129 atoms): 39 to 1,280 s each on 16 vCPUs (AMD EPYC, Intel Xeon).", "r²SCAN+rVV10 single point on a slab in our DFT code, with a search for lower electronic states, 2 runs (100 to 129 atoms): 264 to 613 s each on 16 vCPUs (AMD EPYC, Intel Xeon).", "optB88-vdW single point on a slab in our DFT code, with a search for lower electronic states, 2 runs (100 to 129 atoms): 194 to 205 s each on 16 vCPUs (Intel Xeon).", "RPBE single point on a slab in our DFT code, with a search for lower electronic states, 2 runs (100 to 129 atoms): 75 to 118 s each on 16 vCPUs (AMD EPYC, Intel Xeon).", "rev-vdW-DF2 force constants of an adsorbate by finite differences in our DFT code, 5 runs (129 atoms): 1,126 to 4,618 s each on 16 vCPUs (AMD EPYC, Intel Xeon)."]}